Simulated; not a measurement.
{"property": "core-level binding energies and their shifts (XPS)", "surface": "amorphous HfO₂ with 6.7 OH per nm²", "species": "What this step leaves on the surface.", "step": "First ligand exchange, on amorphous HfO₂ with 6.7 OH per nm²: SiMe₃(NMe₂) binds at O–H and loses NMe₂ as HNMe₂", "equation": "O–H* + SiMe₃(NMe₂) → O–SiMe₃* + HNMe₂", "notation": "A star marks what is bound to the surface. Me is methyl and NMe₂ is dimethylamido.", "molecules": ["SiMe₃(NMe₂), (dimethylamino)trimethylsilane (DMATMS)", "HNMe₂, dimethylamine"], "structure_from": "r²SCAN+rVV10 in our DFT code relaxed it, after a search with a learned potential. In that functional the step's energy is -1.02 eV, where a negative one is downhill. That doesn't show that the step occurs, and the product may have lower forms.", "series": ["Core levels after a step on several surfaces: SiMe₃(NMe₂) binds at X–H and loses NMe₂ as HNMe₂, changing the surface"], "slab": "The slab was cut from a glass that the learned potential PET-MAD-S 1.6 quenched from the melt, and that r²SCAN+rVV10 relaxed to zero stress. Its lower part is held, and carries three split water molecules. That potential placed the water, and annealed the slab, and r²SCAN+rVV10 then chose among several forms. Here its cell has 63 O, 28 Hf, 22 H, Si and 3 C in all, on 1.19 nm², which makes 0.84 of the added species per nm². This is one patch of 1.2 nm² of one glass, whose sites differ from each other and from other patches'.", "definition": "A binding energy is the energy that takes one electron out of that atom's core shell, with the other electrons relaxed and the nuclei held, as in the main line of an X-ray photoelectron spectrum (XPS). It counts from the clean face's vacuum level, with the substrate's own lines held where they are on the clean face, as spectra are aligned in practice. A measured spectrum counts from the sample's Fermi level, and so lies several eV lower, so it's the distances between the lines here, the substrate's included, that compare with one. A shift is this line less the other, so that a positive one is a higher binding energy. Its initial-state part is the change in the depth of the shell's Kohn–Sham level without a hole, and its final-state part is the rest, which is negative where the hole is better screened. Satellites, multiplets and vibrations are left out.", "method": "Plane-wave PAW DFT in VASP 6.6.1, in r²SCAN, HSE06 and PBEsol, all on that one structure, with a cutoff of 450 eV, real-space projectors, Gaussian smearing of 0.05 eV, the Γ point, and the Coulomb kernel cut off across the vacuum. The PAW files are O, Hf_sv_GW, H, Si_GW and C. Each energy is the difference of two self-consistent total energies, with and without the hole (ΔSCF). The hole is spherical and has no spin, and the rest of the core is frozen. The runs have no spin. The electron leaves the slab. Our own classical correction turns the thin slab, with a hole in every cell, into a thick solid with one hole. It treats the hole as a charge in a layered dielectric (after Komsa and Pasquarello, Phys. Rev. Lett. 110, 095505, 2013), whose permittivity is the slab's own answer to a field in r²SCAN. With a hole the bands' fillings are held, with few or no empty bands, so VASP's warnings of too few bands and of their order are expected. The energy is minimised until a step gains under 3 meV, or for at most 16 steps (twice, if those still gain over 30), in PBEsol from the ground state's orbitals, and then in each other functional from the last one's. That aims at the state which grows out of the ground state, though where the hole pulls an empty level down, electrons can drift into it. Charges are Bader's, from critic2, and count the hole's own. They're only a rough guide to a shift, since a hole makes its atom's basin swell, and the border between two atoms of one element moves easily. So a species' gain of Bader electrons overstates what the hole draws from the slab, most of all where its atom is bonded to the surface. A bond here is a distance within about 0.4 Å of the sum of two covalent radii. For H that is 0.3 Å, so a line's fragment may be named without an H that bridges to the surface.", "scale": "The calculation gives only differences, so each functional is made to match one measured line of each element, which no shift depends on: Si 2p3/2 at 107.1 eV in SiH4 gas (our estimate from the 107.3 eV that Ozaki et al., 2016 give for Si 2p, which we take for the doublet's centre); C 1s at 290.84 eV in CH4 gas (as given by Wang and Chong, 2025); O 1s at 539.9 eV in H2O gas (as given by Ozaki et al., 2016); Hf 4f7/2 at 14.2 eV from the Fermi level in hafnium (as given by the X-Ray Data Booklet), with HSE06 made to match r²SCAN on HfCl4 gas instead. ", "known_errors": "Our lab check was on OH, water and small molecules on oxides, half of them on TiO₂. r²SCAN missed 14 measured shifts between two lines of one element in one sample by 0.30 eV on average, or 11% of their mean size (HSE06 by 0.31 eV and PBEsol by 0.29 eV), and by 1.1 at most, and had the right sign in 14 of the 14 of 0.2 eV or more. It missed 4 distances between lines of unlike elements by 0.34 eV on average, or 0.16% (HSE06 by 0.26 eV and PBEsol by 0.53 eV), and by 0.5 at most. That met our own marks. It had no case like this one, with such a species on this sort of substrate, so these values' errors may be larger. The scale of Hf is set in a metallic crystal, and carries over to other materials less well. On such scales r²SCAN's binding energies of gases were off from measurements by -0.1 to +0.1 eV for Sn, -1.2 to -0.3 eV for Ti, -1.1 to -0.3 eV for Cr, +0.3 to +0.4 eV for Fe and +0.2 to +0.9 eV for Co (at most 0.3%), and no other element was tested. A distance between such a line and another element's has that error too, and shifts between like compounds should be surer. On the molecules by which we chose the PAW files, r²SCAN's shifts differed on average from those of all-electron PySCF, whose whole core relaxes, by 0.18 eV for Si (7%; 6 molecules; 0.11 eV in the final-state part alone), 0.05 eV for C (1%; 10 molecules; 0.03 eV in the final-state part alone), 0.03 eV for O (2%; 8 molecules; 0.05 eV in the final-state part alone) and 0.04 eV for Hf (2%; 3 molecules; 0.25 eV in the final-state part alone). In tests on a few insulators and semiconductors, a line moved by 0.03 eV on average and 0.16 at most with the holes twice as far apart, at the same coverage (21 holes, in PBEsol); by 0.03 eV on average and 0.10 at most with a thicker slab (9 holes, in PBEsol); by 0.01 eV on average and 0.08 at most with a finer k-mesh (15 holes, in PBEsol); by 0.03 eV on average and 0.13 at most with a cutoff of 600 eV and exact projectors (9 holes, in r²SCAN). Between our thin slabs of one compound, the distance of the substrate's own lines from each other varies by up to about 0.4 eV (0.7 in SrTiO₃). No shift of a surface species from a free molecule was checked against measurements, and such a one also has the error of the face's vacuum level. The lines are for this coverage, and include the field of the species in the other cells. In three PBEsol tests outside metals, a quarter of the coverage moved a line by 0.14 to 0.37 eV, or 14 to 27% of the species' change to the vacuum level. A line also depends on its structure: bonds 0.02 Å shorter moved one molecule's Hf 4f by 0.22 eV.", "substrate": {"about": "Its own lines are of a hole on one atom near the clean slab's middle, which is only 6 Å under its outermost atoms, moved by their initial-state shifts to the mean of that element's atoms there.", "binding_energy_eV": {"Hf 4f7/2": {"r²SCAN": 20.53, "HSE06": 20.5, "PBEsol": 20.19}, "O 1s": {"r²SCAN": 534.35, "HSE06": 534.35, "PBEsol": 534.51}}, "standard_deviation_of_those_atoms'_levels_in_r²SCAN_eV": {"Hf": 0.2, "O": 0.3}, "electronic_permittivity_in_the_slab's_middle_in_r²SCAN": 4.4, "change_of_the_vacuum_level_from_the_clean_face's_in_r²SCAN_eV": 0.02}, "lines": [{"line": "Si 2p3/2", "atom": "Si1", "which_is": "Si in C3H9Si, bonded to 3 C, and to O of the surface", "atoms_like_it_with_itself": 1, "bond_lengths_ang": {"C": [1.87, 1.88, 1.88], "surface O": [1.63]}, "height_over_the_clean_face's_outermost_heavy_atom_ang": 1.0, "binding_energy_eV": {"r²SCAN": 105.13, "HSE06": 105.17, "PBEsol": 105.09}, "shifts": [{"from": "free SiMe3(NMe2)'s Si bonded to N and 3 C", "eV": {"r²SCAN": -0.72, "HSE06": -0.71, "PBEsol": -0.77}, "initial-state_part_in_r²SCAN_eV": 0.1, "final-state_part_in_r²SCAN_eV": -0.82}], "in_r²SCAN": {"bader_charge_without_and_with_the_hole_e": [2.9, 2.23], "species'_gain_of_bader_electrons_with_the_hole": 0.24, "correction_for_the_hole's_images_already_included_eV": 3.11}}, {"line": "C 1s", "atom": "C2", "which_is": "C in C3H9Si, bonded to 3 H and Si", "atoms_like_it_with_itself": 3, "bond_lengths_ang": {"H": [1.09, 1.09, 1.09], "Si": [1.88]}, "height_over_the_clean_face's_outermost_heavy_atom_ang": 0.1, "binding_energy_eV": {"r²SCAN": 288.52, "HSE06": 288.56, "PBEsol": 288.51}, "shifts": [{"from": "free SiMe3(NMe2)'s C bonded to 3 H and Si", "eV": {"r²SCAN": -1.16, "HSE06": -1.14, "PBEsol": -1.23}, "initial-state_part_in_r²SCAN_eV": -0.11, "final-state_part_in_r²SCAN_eV": -1.05}], "in_r²SCAN": {"bader_charge_without_and_with_the_hole_e": [-0.74, -1.38], "species'_gain_of_bader_electrons_with_the_hole": 0.09, "range_of_the_like_atoms'_initial-state_shifts_from_this_one_eV": [-0.04, 0.25], "correction_for_the_hole's_images_already_included_eV": 2.99}}, {"line": "O 1s", "atom": "O3", "which_is": "surface O bonded to Hf, and to Si of the species", "atoms_like_it_with_itself": 1, "bond_lengths_ang": {"Hf": [2.02], "species Si": [1.63]}, "hydrogen_bonds": ["accepted from O, 2.29 Å from the H"], "height_over_the_clean_face's_outermost_heavy_atom_ang": 0.0, "binding_energy_eV": {"r²SCAN": 534.89, "HSE06": 534.85, "PBEsol": 534.99}, "shifts": [{"from": "the substrate's own line", "eV": {"r²SCAN": 0.54, "HSE06": 0.5, "PBEsol": 0.48}, "initial-state_part_in_r²SCAN_eV": -0.19, "final-state_part_in_r²SCAN_eV": 0.73}], "in_r²SCAN": {"bader_charge_without_and_with_the_hole_e": [-1.49, -0.86], "correction_for_the_hole's_images_already_included_eV": 2.93}}], "agreement_of_the_functionals": {"shifts_whose_sign_they_agree_on": 3, "shifts_whose_sign_they_disagree_on": 0, "their_mean_span": "0.07 eV, or 9% of the shifts' mean size"}, "clean_face's_top_atoms'_binding_energies_in_r²SCAN_eV": ["O bonded to H and 2 Hf, 2.6 Å deep: 535.39", "O bonded to H and 2 Hf, 1.3 Å deep: 536.52", "O bonded to H and Hf, 1.5 Å deep: 535.20", "O bonded to 3 Hf, 3.4 Å deep: 534.43", "O bonded to 4 Hf, 3.5 Å deep: 533.94", "O bonded to 4 Hf, 3.2 Å deep: 534.44"], "structure": {"about": "In Å, with z along the outward normal. The atoms with lines are numbered, and the rest of the species and the slab's nearest atoms follow.", "cell_ang": [[11.045, 0.0, 0.0], [-0.301, 10.819, 0.0], [0.0, 0.0, 26.0]], "atoms": ["Si1 0.00 0.00 0.00", "C2 1.60 -0.25 -0.94", "O3 -1.27 0.14 -1.02", "C 0.11 1.54 1.04", "H -0.80 1.70 1.62", "H 0.95 1.50 1.74", "H 0.26 2.42 0.41", "C -0.25 -1.49 1.13", "H 0.37 -1.38 2.02", "H 0.05 -2.44 0.68", "H -1.29 -1.57 1.46", "H 2.40 -0.59 -0.28", "H 1.95 0.69 -1.38", "H 1.49 -0.98 -1.74", "H -0.93 -2.48 -1.00", "Hf -2.10 -0.63 -2.69", "H -0.36 1.96 -2.08", "H -3.15 1.64 -1.51", "O -3.32 1.16 -2.32", "O 0.26 2.45 -2.63", "O -0.42 0.04 -3.67", "O -1.28 -2.51 -1.89", "O 3.16 1.56 -3.88", "Hf 1.12 1.42 -4.13", "O 1.98 -0.58 -4.70", "O -3.94 -1.69 -2.25", "H -0.51 -0.40 -4.59"]}, "run_times": ["the ground state of a slab in VASP, in PBEsol and then r²SCAN and then HSE06, with its answer to a field (117 atoms): 3,241 s on 16 vCPUs (AMD EPYC).", "a core hole of a slab in VASP, in PBEsol and then r²SCAN and then HSE06, 3 runs (117 atoms): 1,292 to 1,772 s each on 16 vCPUs (AMD EPYC)."]}